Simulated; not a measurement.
{"step": "SiH2* → SiH* + H*", "face": "Ir(211)", "about": "Part of a network of reactions for the thermal atomic layer deposition of Ir on itself. The slab was cut from the crystal at rev-vdW-DF2's lattice (a = 3.859 Å), and is 8.5 Å thick, with its lowest 50% of atoms held. It has (111) terraces three atoms wide, between (100) steps. In rev-vdW-DF2's tests of this slab with Cl, CO and an adatom, a finer k-mesh than the energies' moved an energy of adsorption by up to 0.008 eV (0.4%), a wider cell (where the site was the same) by 0.009 eV (0.5%), and more held layers by 0.02 eV (1.2%), where the percentages are of those energies' mean size.", "method": "Plane-wave PAW DFT in our DFT code. rev-vdW-DF2 made the structures and vibrations, from starts that learned potentials proposed, and r²SCAN+rVV10, optB88-vdW and RPBE are single points on those structures. optB88-vdW is close kin to rev-vdW-DF2, so their agreement shows little, and RPBE has no dispersion, so it binds large fragments too weakly. A star marks what is adsorbed. Each fragment is alone in its cell on a clean face, where a film that grows is crowded and rough. Energies are electronic, with no zero-point energy unless they say so. The slab is Ir72, with its lowest 36 atoms held, in a cell of 1.09 nm² by 25 Å, with a dipole correction. Its k-mesh is 2×2 shifted for structures and 3×3 shifted for energies, which are extrapolated from a Gaussian smearing of 0.2 eV. Each energy had a search for lower electronic states. rev-vdW-DF2's also tested for a magnet, and the other methods have spin only where it found one. Wavenumbers are with the slab held still, so by the reduced mass the stretch of a bond to one of its atoms is too low, by up to about half where that atom is much the lighter. Reactants and products are each at their lowest found, and apart, from runs that aren't among those timed here. Atoms count as bonded within 1.22 times the sum of their covalent radii plus 0.1 Å, and hollows of different stacking aren't told apart.", "search": "The learned potential PET-MAD began 18 scans and 40 guesses with the bonds half made, and refined the lowest, which it also tried at 24 other places. Another learned potential climbed from 32 copies of the lowest tops. DFT tried 2 of the lowest paths, and a lower one may exist. Moves between sites and conformers are taken to be faster than the step. One calculator jumped between all these structures, which is the likely cause of any warning on its trajectory's energy.", "known_errors": ["Against 15 barriers of small molecules on Ru, Rh, Ir and NiAl, derived from measurements (three are those of functionals that match molecular beams, one of them RPBE), the mean absolute error was 0.41 eV (46% of the mean size) in rev-vdW-DF2, 0.50 (55%) in r²SCAN+rVV10, 0.35 (39%) in optB88-vdW and 0.16 (18%) in RPBE. On average rev-vdW-DF2 put the 7 from the gas 0.56 eV (77%) too low, the 5 splittings on the surface 0.29 eV (31%) too low and the 3 recombinations 0.28 eV (22%) too high. In rev-vdW-DF2, 29 differences between them of over 0.2 eV (0.87 on average) were 58% off, and 86% had the right sign. So rev-vdW-DF2 missed our pass mark (0.2 eV and 25%, with differences under 50% off and 85% right in sign). RPBE met it. Trends between faces are barely tested. No measured case had a halogen, a precursor or a large ligand, or was on Mo or a silicide.", "A random 162 steps were searched again on PET-MAD alone, about three times as hard and from another seed. In rev-vdW-DF2 its top was over 0.1 eV lower (about 14% of a typical barrier) in 24, and that much higher in 11. Only 10 of the lower ones were converged saddles that lead to the products, and those were at most 0.5 eV lower.", "As a test of the program alone, VASP made r²SCAN+rVV10 single points on the same structures for 1099 steps of smaller fragments without spin. Its barriers differed from our DFT code's by a mean 0.004 eV (0.6% of their mean size), and by at most 0.03."], "outcome": "The top is a saddle that was converged on DFT's forces, with a negative curvature along its mode. DFT relaxations from its two sides gave the structures before and after it. Those could stop at 0.05 eV/Å, so either may be a shelf and no true minimum. The saddle's mode hardly changes the reacting Si–H distance, so it's mainly another motion, such as a turn, a slide or an approach to the slab.", "top_above_the_reactants_eV": {"rev-vdW-DF2": 0.06, "r²SCAN+rVV10": 0.05, "optB88-vdW": 0.11, "RPBE": 0.14, "range": "0.09 eV, of values near zero (0.06 eV without RPBE)"}, "reaction_energy_eV": {"rev-vdW-DF2": -1.74, "r²SCAN+rVV10": -2.03, "optB88-vdW": -1.54, "RPBE": -1.61, "range": "0.49 eV, 28% of their mean size (0.49 eV without RPBE)", "signs": "agree"}, "rates": {"about": "By transition-state theory, at kT/h over the highest in free energy of the top and the two sides, with no tunnelling, diffusion or count of equivalent paths. Where two fragments meet, a constant is per site, and is to be multiplied by both coverages. The adsorbate's atoms vibrate harmonically on a rigid slab, with imaginary modes and those under 50 cm⁻¹ raised to that, which understates the entropy of what is loosely bound.", "°C": [200, 300, 400], "forward": {"rev-vdW-DF2_zero_point_change_to_the_top_eV": -0.04, "rev-vdW-DF2_prefactor_over_the_top_at_300_°C_per_s": "2.4e+12", "log10_rate_constant_per_s": {"rev-vdW-DF2": [12.2, 12.2, 12.3], "r²SCAN+rVV10": [12.3, 12.4, 12.4], "optB88-vdW": [11.6, 11.8, 11.9], "RPBE": [11.4, 11.6, 11.7], "range": [0.9, 0.8, 0.7], "range_without_RPBE": [0.7, 0.6, 0.5]}}, "backward": {"rev-vdW-DF2_zero_point_change_to_the_top_eV": -0.02, "rev-vdW-DF2_prefactor_over_the_top_at_300_°C_per_s": "8.4e+12", "log10_rate_constant_per_s": {"rev-vdW-DF2": [-6.1, -2.8, -0.4], "r²SCAN+rVV10": [-9.1, -5.2, -2.5], "optB88-vdW": [-4.6, -1.5, 0.7], "RPBE": [-5.5, -2.3, 0.0], "range": [4.5, 3.7, 3.2], "range_without_RPBE": [4.5, 3.7, 3.2]}}}, "in_rev-vdW-DF2": {"apart": {"SiH2*": "Si to 2 Ir", "H*": "H to 2 Ir", "SiH*": "Si to 5 Ir"}, "along_the_path": {"before": {"eV_against_the_top_on_the_structures_mesh": -0.06, "parting_Si1–H3_Å": 1.5, "bonded": "Si to 2 Ir"}, "top": {"eV_against_the_top_on_the_structures_mesh": 0.0, "parting_Si1–H3_Å": 1.55, "bonded": "Si to 2 Ir"}, "after": {"eV_against_the_top_on_the_structures_mesh": -1.31, "parting_Si1–H3_Å": 2.67, "bonded": "Si to 5 Ir; H to 1 Ir"}}, "at_the_top": {"bonds_to_the_slab_Å": {"Si1–Ir(s)": [2.4, 2.4]}, "own_bonds_Å": {"Si1–H2": 1.51, "Si1–H3": 1.55}, "bader_charge_e": 0.64, "bader_charges_e": {"Si1": 1.84, "H2": -0.61, "H3": -0.59}, "work_function_eV": {"clean": 5.53, "with_it": 5.46}, "d_band_centre_of_the_bonded_atoms_when_clean_eV": -1.9, "largest_move_of_a_slab_atom_Å": 0.05, "wavenumbers_cm-1": "139i 201 345 354 360 570 884 1665 2055", "structure_Å": "Si1 0.00 0.00 1.32; H2 -0.13 -0.16 2.82; H3 0.97 1.19 1.17; Ir(s) -1.99 -0.28 0.03; Ir(s) 0.12 -2.01 0.03"}}, "run_times": ["a search for a fragment's poses with the learned potential PET-MAD (75 atoms): 142 s on 16 vCPUs (Intel Xeon).", "a search for a step's saddles with the learned potential PET-MAD (75 atoms): 732 s on 16 vCPUs (AMD EPYC).", "rev-vdW-DF2 search for a saddle and its ends in our DFT code, with the learned potential PET-MAD choosing the steps (75 atoms): 500 s on 16 vCPUs (AMD EPYC).", "rev-vdW-DF2 relaxation of a slab in our DFT code (72 atoms): 37 s on 16 vCPUs (AMD EPYC).", "rev-vdW-DF2 single point on a slab in our DFT code, with a search for lower electronic states, 3 runs (72 to 75 atoms): 23 to 447 s each on 16 vCPUs (AMD EPYC).", "r²SCAN+rVV10 single point on a slab in our DFT code, with a search for lower electronic states, 2 runs (72 to 75 atoms): 120 to 501 s each on 16 vCPUs (AMD EPYC, Intel Xeon).", "optB88-vdW single point on a slab in our DFT code, with a search for lower electronic states, 2 runs (72 to 75 atoms): 48 to 71 s each on 16 vCPUs (AMD EPYC, Intel Xeon).", "RPBE single point on a slab in our DFT code, with a search for lower electronic states, 2 runs (72 to 75 atoms): 37 to 65 s each on 16 vCPUs (AMD EPYC, Intel Xeon).", "searches for saddles and their ends with a learned potential, and not DFT (75 atoms): 15 s on one shared H100.", "rev-vdW-DF2 force constants of an adsorbate by finite differences in our DFT code (75 atoms): 302 s on 16 vCPUs (AMD EPYC)."]}